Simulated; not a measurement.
{"formula": "Bi6Ti3WO18", "space_group": "P1", "property": "Bader charges", "method": {"name": "r²SCAN, with Bader's analysis of the density", "program": "our DFT code", "known_error": "In our tests on over 100 crystals, our DFT code's and VASP's mean charges of an element differed by 0.01 e in the median, and by about 0.3 e at most, in perchlorates, where our DFT code's match a calculation with all the electrons."}, "notes": ["Sites are numbered by element in the order of the structure's list, and are given only where an element's atoms differ by 0.05 e or more.", "A Bader charge is not an oxidation state: in a salt it's usually smaller, and in an alloy it also counts how the atoms share the space.", "Our own script averages the atoms' charges, and gives any maximum of the density on a bond between two like atoms of a non-metal or metalloid to those atoms.", "The values leave out spin–orbit coupling."], "structure": {"cell": {"a": 5.373, "b": 5.421, "c": 12.895, "alpha": 89.83, "beta": 78.21, "gamma": 90}, "sites": [["Bi", "1a", 0, 0, 0], ["Bi", "1a", 0.0567, 0.4991, 0.7978], ["Bi", "1a", 0.3122, 0.501, 0.387], ["Bi", "1a", 0.4601, 0.4882, 1.0023], ["Bi", "1a", 0.5986, -0.0168, 0.7968], ["Bi", "1a", 0.7931, 0.9954, 0.3849], ["Ti", "1a", 0.3756, 0.0513, 0.2213], ["Ti", "1a", 0.705, 0.5384, 0.5743], ["Ti", "1a", 0.8837, 0.5477, 0.222], ["W", "1a", 0.2075, 0.0495, 0.575], ["O", "1a", 0.0083, 0.8006, 0.5386], ["O", "1a", 0.0698, 0.0593, 0.7163], ["O", "1a", 0.0792, 0.287, 0.267], ["O", "1a", 0.1332, 0.7889, 0.2675], ["O", "1a", 0.2731, 0.2633, 0.9012], ["O", "1a", 0.2907, 0.7648, 0.9002], ["O", "1a", 0.3545, 0.0924, 0.4117], ["O", "1a", 0.3978, 0.0603, 0.0836], ["O", "1a", 0.4063, 0.3552, 0.5812], ["O", "1a", 0.4865, 0.8639, 0.5806], ["O", "1a", 0.5734, 0.3615, 0.239], ["O", "1a", 0.6662, 0.8619, 0.2383], ["O", "1a", 0.699, 0.5808, 0.7154], ["O", "1a", 0.7143, 0.5926, 0.411], ["O", "1a", 0.7762, 0.2651, 0.8999], ["O", "1a", 0.7934, 0.7679, 0.9001], ["O", "1a", 0.946, 0.2905, 0.5419], ["O", "1a", 0.9983, 0.5491, 0.0844]], "relaxed_in": "r²SCAN", "starting_structure": "a calculated one from the Materials Project"}, "values": {"mean_charges_e": {"Bi": 2.0, "Ti": 2.31, "W": 3.12, "O": -1.22}, "charges_of_unlike_sites_e": {"O1": -1.18, "O2": -1.16, "O3": -1.26, "O4": -1.27, "O5": -1.23, "O6": -1.23, "O7": -1.3, "O8": -1.17, "O9": -1.22, "O10": -1.16, "O11": -1.26, "O12": -1.26, "O13": -1.2, "O14": -1.29, "O15": -1.23, "O16": -1.23, "O17": -1.22, "O18": -1.17}, "mean_basin_volumes_Å3": {"Bi": 17.8, "Ti": 7.2, "W": 8.7, "O": 12.8}}, "ground_state": {"method": "r²SCAN", "program": "our DFT code", "energy_above_hull_meV_per_atom": 0, "magnetic_order": "none"}, "notes_on_the_results": {"notes": ["The remaining notes are on the crystal's structure and ground state.", "Without spin–orbit coupling, a wide gap in r²SCAN of an oxide of Bi is typically within about 10% of the measured edge of absorption."]}, "run_times": {"this_property": ["Our DFT code, r²SCAN single point with Bader charges (28 atoms, 112 k-points): 43 s on 16 vCPUs (AMD EPYC)."]}}